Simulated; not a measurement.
{"formula": "La3VN5", "space_group": "I4/mcm", "property": "magnetic ground state among collinear orders", "method": {"name": "r²SCAN", "program": "dft", "known_error": "On metals with no moment on V to Ni or in an f shell in our tests, it told rightly whether a magnet has a net moment or is an antiferromagnet in 4 of 7, gave moments to 7 of 18 that have no magnetic order, and made weak magnets' moments several times too large. Its competing phases and elements may have used any of our builds. Put on one zero, their energies agreed within 0.13 meV per atom in nine of ten, but about one magnetic run in fifty ended in another state."}, "notes": ["The moments are spins alone, and a site's is that within a sphere whose radius is about 0.4 of its atom's shortest bond.", "A label such as N1 counts that element's sites, in the structure's order.", "r²SCAN can give a metal moments that are too large, or that the real one lacks, and can choose the wrong order."], "caution": "Some of these results are doubtful; see the notes after them.", "structure": {"cell": {"a": 6.893, "c": 11.396}, "sites": [["La", "4a", 0, 0, 0.25], ["La", "8h", 0.1745, 0.6745, 0], ["V", "4b", 0, 0.5, 0.25], ["N", "4c", 0, 0, 0], ["N", "16l", 0.1442, 0.6442, 0.3477]], "relaxed_in": "r²SCAN", "starting_structure": "a calculated one from the Alexandria database"}, "values": {"magnetic_order": "ferromagnetic", "kind_of_order_is_decided_in_this_method": true, "net_moment_μB_per_formula_unit": 0.98, "magnetisation_T": 0.085, "site_moments_μB": {"V": -0.04, "N1": 0.55, "N2": 0.09}, "spin_polarisation_at_fermi_level_percent": -89, "list_of_orders": [{"order": "parallel spins", "energy_meV_per_magnetic_atom": 0}, {"order": "spins opposed in none of the N1–N1 pairs at 4.87 Å and all at 5.70 Å", "energy_meV_per_magnetic_atom": 14.0}, {"order": "spins opposed in 1/4 of the N1–N1 pairs at 4.87 Å and none at 5.70 Å", "energy_meV_per_magnetic_atom": 23}, {"order": "spins opposed in half of the N1–N1 pairs at 4.87 Å and all at 5.70 Å (0.3 μB on N)", "energy_meV_per_magnetic_atom": 39}]}, "ground_state": {"method": "r²SCAN", "program": "dft", "energy_above_hull_meV_per_atom": 20}, "notes_on_the_results": {"notes": ["By their coarse meshes of k-points, the list's energies can be several meV off.", "The polarisation is averaged over about 0.1 eV, and is negative since it favours the minority spin.", "This is the lowest state found from nine collinear starts. The list's distances and energies, per magnetic atom, are from rougher runs with fewer k-points, on the structure relaxed from parallel spins. With the full k-points, and relaxed only where that promised a gain, the best other state lies 14.7 meV per magnetic atom higher. The list leaves out further states, from +40 up. The atoms that count as magnetic here are 1/5 of the N.", "The majority spin has a gap of 1.80 eV, with the Fermi level within 0.05 eV of its lower edge."]}}